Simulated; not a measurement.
{"formula": "Ti5NbCo6", "space_group": "Immm", "property": "plasma frequency and Fermi velocity", "method": {"name": "r²SCAN", "program": "The DFT code and BoltzTraP2 26.3.1", "known_error": "In our tests on 28 metals, its plasma frequencies missed the measured ones by 13% in the median and were mostly too high, most of all in the magnets Fe and FeSn, at 1.7 and 2.6 times the measured."}, "notes": ["BoltzTraP2 interpolated the bands from 1455 irreducible k-points. The sums over the Fermi surface are at 300 K, without spin–orbit coupling. The plasma frequency is Drude's, unscreened. All electrons are taken to have one mean free path λ, which isn't calculated. Correlations that make electrons heavier are left out.", "These are the figures of the magnetic order that is given, and can change much with that order.", "The remaining notes are on the crystal's structure and ground state.", "r²SCAN puts the magnetic metals Cr, Fe and Co too low in energy beside many of their compounds, so one that has been made can seem unstable, most of all where that element is among its competing phases.", "r²SCAN can give a metal moments that are too large, or that the real one lacks, and can choose the wrong order."], "values": {"plasma_frequency_eV": 3.45, "rms_fermi_velocity_1e5_m_per_s": 3.0, "resistivity_times_mean_free_path_1e-16_ohm_m2": 14.3, "lowest_plasma_frequency_eV": 3.32, "highest_plasma_frequency_eV": 3.64, "resistivity_times_mean_free_path_along_best_axis_1e-16_ohm_m2": 13.0, "resistivity_times_mean_free_path_along_worst_axis_1e-16_ohm_m2": 15.4, "spin_polarisation_of_current_percent": 15}, "structure": {"cell": {"a": 4.242, "b": 6.022, "c": 12.732}, "sites": [["Ti", "2a", 0, 0, 0], ["Ti", "4i", 0, 0, 0.3337], ["Ti", "4j", 0.5, 0, 0.1673], ["Nb", "2d", 0.5, 0, 0.5], ["Co", "4h", 0, 0.2575, 0.5], ["Co", "8l", 0, 0.2467, 0.1686]], "relaxed_in": "r²SCAN", "starting_structure": "a calculated one from the Alexandria database"}, "ground_state": {"method": "r²SCAN", "program": "dft", "energy_above_hull_meV_per_atom": 11, "magnetic_order": "ferromagnetic"}, "notes_on_the_results": {"notes": ["The plasma frequency is 3.64 eV along b, 3.39 along c and 3.32 along a, with a root mean square of 3.45.", "The resistivity times λ is 13.0 × 10⁻¹⁶ Ω m² along b, 14.7 along c and 15.4 along a, with a harmonic mean of 14.3.", "The mean plasma frequency is 2.62 eV for the majority spin and 2.24 eV for the minority spin, which add in squares. In these sums the two spins have 0.59 and 0.10 states per eV and atom, with root-mean-square velocities of 2.47 and 5.12 × 10⁵ m/s. With one relaxation time, the current's spin polarisation is 15%, in favour of the majority spin."]}, "run_times": {"this_property": ["r²SCAN single point with band energies, 11 runs (12 atoms, 540 k-points, spin-polarised): from 15 s (bands at 93 k-points) to 45 s (bands at 320 k-points) on 16 vCPUs (AMD EPYC), summing to 6.3 min.", "BoltzTraP2, band interpolation and Boltzmann transport, 4 runs (12 atoms, 17 bands): from 7 s (93 irreducible k-points) to 24 s (1,455 irreducible k-points) on 4 vCPUs, summing to 48 s.", "Together these used 1.7 vCPU-hours."]}}